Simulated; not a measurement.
{"formula": "InBr", "space_group": "Cmcm", "property": "relaxed structure and ground state", "method": {"name": "B3LYP", "program": "dft", "in_general": "The crystal is relaxed with density functional theory in a plane-wave PAW code, using B3LYP, a hybrid functional that was fitted to molecules, with a fifth of exact exchange, with spin. DFT starts from a learned potential's guess (PET-MAD or PET-OMat) where that lies near the starting structure, and from the starting structure too where the guess goes far. A few collinear magnetic orders are tried wherever a moment survives, and the relaxation keeps the starting symmetry unless such an order lowers it. All this is at 0 K, for perfectly ordered crystals, without zero-point energy, spin–orbit coupling, a Hubbard U or long-range dispersion forces. Here r²SCAN relaxes each crystal first and searches its magnetic orders. B3LYP then relaxes it again on a coarser k-mesh, and its energy is corrected to the usual mesh by the change that r²SCAN shows between the two. In HSE06, where we tested it, that leaves an error of about 2 meV per atom in an insulator, and up to 20 in a metal. Where both functionals give a crystal no moments and a gap of over 0.15 eV, and r²SCAN shows that the coarser mesh displaces its structure, that is corrected in the same way."}, "caution": "Some of these results are doubtful; see the notes after them.", "values": {"volume_Å3_per_atom": 63.55, "density_g_per_cm3": 2.54, "formation_energy_eV_per_atom": -0.911, "band_gap_eV": 3.71, "least_direct_gap_eV": 3.73, "magnetic_order": "none"}, "structure": {"cell": {"a": 4.808, "b": 22.09, "c": 4.787}, "sites": [["In", "4c", 0, 0.1728, 0.25], ["Br", "4c", 0, 0.3106, 0.25]], "relaxed_in": "B3LYP", "starting_structure": "a measured one from the Crystallography Open Database", "before_relaxation": {"space_group": "Cmcm", "cell": {"a": 4.46, "b": 12.39, "c": 4.73}, "sites": [["In", "4c", 0, 0.114, 0.25], ["Br", "4c", 0, 0.34, 0.25]]}}, "measured": ["The calculation began from the structure of COD 9008982 (Wyckoff, Crystal Structures, volume 1, 1963)."], "notes_on_the_results": {"notes": ["Relaxed InBr: space group Cmcm, 4 atoms in the primitive cell, 63.55 Å³ per atom, 2.54 g/cm³", "Neighbours: In has 5 Br (1 at 3.04 and 4 at 3.41 Å). Br has 5 In (1 at 3.04 and 4 at 3.41 Å).", "The strongest bonds, judged by their lengths, form layers.", "Formation energy: −0.911 eV per atom, from tetragonal In (space group I4/mmm) and solid Br₂ (space group Cmce).", "Magnetism: no moments.", "r²SCAN had relaxed the crystal to 32.54 Å³ per atom.", "Band gap (B3LYP): 3.71 eV, indirect, from the zone-boundary point k = (0.5, 0.5, 0) to a point near k = (0, 1, 0.46). The least direct gap is 3.73 eV, at a point near k = (0, 1, 0.46). On this structure r²SCAN's gap is 2.89 eV, and its least direct gap is 2.90 eV. Here k is in the reciprocal axes of the conventional cell."], "on_the_method": {"caveats": ["Its layers, chains or molecules are all but unbound in this functional, so its volume probably depends on where the relaxation stopped."]}}, "run_times": {"this_calculation": ["r²SCAN single point, 5 runs (4 atoms): from 3 s (36 k-points) to 10 s (64 k-points, spin-polarised) on 4 vCPUs (Intel Xeon), summing to 31 s.", "r²SCAN relaxation, 4 runs (4 atoms): from 14 s (36 k-points, 8 steps) to 3.6 min (160 k-points, 30 steps) on 4 vCPUs, summing to 4.5 min.", "B3LYP relaxation, 2 runs (4 atoms, 36 k-points): 4.1 min (12 steps) and 5.6 min (29 steps) on 16 vCPUs.", "B3LYP single point (4 atoms, 36 k-points): 37 s on 16 vCPUs (Intel Xeon).", "r²SCAN single point with band energies, 5 runs (4 atoms, 48 k-points): from 5 s (bands at 11 k-points) to 8 s (bands at 24 k-points) on 4 vCPUs (Intel Xeon), summing to 33 s.", "B3LYP single point with band energies (4 atoms, 45 k-points, bands at 6 k-points): 34 s on 16 vCPUs (AMD EPYC).", "Together these used 3.3 vCPU-hours."]}}